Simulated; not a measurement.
{"formula": "V2O3F3", "space_group": "P1", "property": "effective masses", "method": {"name": "r²SCAN+U without spin–orbit coupling or phonons, as the bare bands' conductivity masses, averaged over each edge's carriers at 300 K", "program": "The DFT code and BoltzTraP2 26.3.1"}, "notes": ["A carrier's mass is the harmonic mean over directions.", "The distance to the next band is the least at one k-point, among the states within 0.1 eV of the edge.", "The moments are held in their order, which a real crystal may have lost at 300 K. Another order, even of nearly the same energy, can halve or double a heavy mass.", "Values are capped at 50 mₑ. A heavier mass is only rough, and the interpolation's noise can make it far too light.", "These masses can depend strongly on the U, and with the same U two codes differed by a quarter in one of our tests. Real carriers in such a crystal may hop as small polarons, which are left out.", "The remaining notes are on the crystal's structure and ground state.", "r²SCAN+U can choose the wrong magnetic order, or give one to a crystal that really has none.", "A U can give moments to a compound with one d electron that really has none, as it does the metal SrVO₃, and VO₂, whose ions really pair."], "caution": "Some of these results are doubtful; see the notes after them.", "structure": {"cell": {"a": 5.112, "b": 5.297, "c": 8.991, "alpha": 71.49, "beta": 73.31, "gamma": 60.46}, "sites": [["V", "1a", 0, 0, 0], ["V", "1a", 0.233, 0.2343, 0.2661], ["V", "1a", 0.4582, 0.5222, 0.5121], ["V", "1a", 0.7149, 0.7778, 0.756], ["O", "1a", 0.1449, 0.205, 0.1158], ["O", "1a", 0.2767, 0.9183, 0.3959], ["O", "1a", 0.3091, 0.951, 0.8633], ["O", "1a", 0.3295, 0.3732, 0.4387], ["O", "1a", 0.6553, 0.6941, 0.6157], ["O", "1a", 0.8235, 0.8734, 0.9427], ["F", "1a", 0.16, 0.6023, 0.7008], ["F", "1a", 0.1886, 0.6685, 0.153], ["F", "1a", 0.6468, 0.1263, 0.1927], ["F", "1a", 0.7133, 0.1552, 0.6471], ["F", "1a", 0.7649, 0.409, 0.913], ["F", "1a", 0.8264, 0.4705, 0.3543]], "relaxed_in": "r²SCAN+U (U = 1 eV on V)", "starting_structure": "a calculated one from the Materials Project"}, "values": {"electron_mass_mₑ": 3.5, "electron_masses_by_direction_mₑ": {"at 18° from [111]": 2.8, "at 10° from [01−1]": 3.6, "at 9° from the normal to the bc plane": 4.4}, "electron_density_of_states_mass_mₑ": 4.2, "effective_density_of_conduction_states_at_300_K_per_cm3": 2.1e+20, "distance_to_the_next_conduction_band_of_its_spin_eV": 0.09, "hole_mass_mₑ": 48, "hole_masses_by_direction_mₑ": {"at 26° from [01−1]": 16, "at 23° from the normal to the bc plane": "over 50", "at 6° from [111]": "over 50"}, "hole_density_of_states_mass_mₑ": 24, "effective_density_of_valence_states_at_300_K_per_cm3": 2.9e+21, "distance_to_the_next_valence_band_of_its_spin_eV": 0.17}, "ground_state": {"method": "r²SCAN+U", "program": "dft", "energy_above_hull_meV_per_atom": 17, "magnetic_order": "antiferromagnetic"}, "notes_on_the_results": {"notes": ["Holes: 16.2 mₑ at 26° from [01−1], 970 at 23° from the normal to the bc plane and 6700 at 6° from [111], with a harmonic mean of 47.7. Their density-of-states mass, with all bands and valleys, is 23.8 mₑ. At the edge's own wavevector, the next band of its spin lies 0.24 eV lower. Among the states within 0.1 eV of the edge, that vertical distance falls to about 0.17 eV.", "The gap of these bands, 1.55 eV, is well under HSE06's, 2.95, but HSE06 can overstate the gaps of such compounds, so either may be the nearer.", "The magnetic cell is twice as large as the crystal's primitive cell. That folds the bands, so the next band can be the same one, brought from another wavevector.", "The remaining notes are on the crystal's structure and ground state.", "The crystal's relaxation moved far from the starting structure.", "Another structure of this formula, one from the Materials Project in space group P1 too but with its atoms arranged differently, lies 5 meV per atom below the crystal."], "on_the_method": {"known_error": "We have no test on magnets or on bands as narrow as its electrons' and holes', whose masses depend strongly on the functional and the U, and whose real carriers often hop as small polarons."}}, "run_times": {"this_property": ["r²SCAN+U single point with band energies, 6 runs (32 atoms, 112 k-points, spin-polarised): from 34 s (bands at 1 k-point) to 4.0 min (bands at 320 k-points) on 16 vCPUs, summing to 15 min.", "BoltzTraP2, band interpolation and Boltzmann transport (32 atoms, 16 bands, 439 irreducible k-points): 11 s on 4 vCPUs (AMD EPYC).", "Together these used 4.0 vCPU-hours."]}}